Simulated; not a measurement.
{"formula": "RaCeBr4", "space_group": "C2/c", "property": "Bader charges", "method": {"name": "r²SCAN+U (U = 1 eV on Ce), with Bader's analysis of the density", "program": "our DFT code", "known_error": "In our tests on over 100 crystals, our DFT code's and VASP's mean charges of an element differed by 0.01 e in the median, and by about 0.3 e at most, in perchlorates, where our DFT code's match a calculation with all the electrons."}, "notes": ["A Bader charge is not an oxidation state: in a salt it's usually smaller, and in an alloy it also counts how the atoms share the space.", "Our own script averages the atoms' charges, and gives any maximum of the density on a bond between two like atoms of a non-metal or metalloid to those atoms.", "The values leave out spin–orbit coupling.", "The remaining notes are on the crystal's structure and ground state.", "Nearly all the compounds of Ra from which the hull is built are copies of like elements' compounds, so a missing competing phase is likelier than usual.", "In our tests on UO₂, CeO₂ and CeF₃, the gap in r²SCAN+U was about 1 to 3 eV too narrow (against the measured gaps in Chen and Kaltsoyannis, J. Phys. Chem. C 126, 11426, 2022; Lukens et al., Chemical Science, 2023; and Itoh et al., Journal of Luminescence, 2009).", "r²SCAN+U can choose the wrong magnetic order, or give one to a crystal that really has none."], "structure": {"cell": {"a": 9.896, "b": 14.387, "c": 7.1, "beta": 121.65}, "sites": [["Ra", "4e", 0, 0.1371, 0.25], ["Ce", "4e", 0, 0.5017, 0.25], ["Br", "8f", 0.1117, 0.3295, 0.5777], ["Br", "8f", 0.2077, 0.0615, 0.7826]], "relaxed_in": "r²SCAN+U (U = 1 eV on Ce)", "starting_structure": "a guess, made by putting other elements into another crystal's structure, with its cell estimated from like compounds, by learned potentials and a fit to DFT's volumes"}, "values": {"mean_charges_e": {"Ra": 1.62, "Ce": 1.48, "Br": -0.78}, "mean_basin_volumes_Å3": {"Ra": 32.0, "Ce": 22.9, "Br": 38.3}}, "ground_state": {"method": "r²SCAN+U", "program": "our DFT code", "energy_above_hull_meV_per_atom": 0, "magnetic_order": "antiferromagnetic"}, "notes_on_the_results": {"notes": ["The basins leave out 3% of the cell, where the density is under 0.001 electrons per bohr³."]}, "run_times": {"this_property": ["Our DFT code, r²SCAN+U single point with Bader charges (24 atoms, 128 k-points, spin-polarised): 11 min on 16 vCPUs (Intel Xeon)."]}}